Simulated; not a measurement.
{"title": "The residual resistivity of Al3Sc (L12) with C between the sites, 2.9 for each 100 of all its sites", "composition, at.%": {"Sc": 24.3, "Al": 72.9, "C": 2.8}, "the perfect crystal": "Al3Sc (L12), Pm-3m (221)", "series": ["The residual resistivity of Al3Sc (L12) with C between the sites", "The residual resistivity of Al3Sc (L12) with defects, about 3 for each 100 of all the crystal's sites", "The residual resistivity of conductors with C between the sites, about 3 for each 100 of all the crystal's sites"], "method": "The Kubo–Greenwood formula, summed by our own script on the levels and velocities of plane-wave PAW DFT in VASP 6.6.1, in r²SCAN, PBEsol and LDA, all on structures that PBEsol relaxed at 520 eV on 2×2×2 k-points. Each method has one self-consistent run on each cell, on 8 other inequivalent k-points, at 400 eV, with a Gaussian smearing of 0.1 eV and the PBE PAW datasets C, Al and Sc_sv. The runs have no spin, and no moments were tried. A periodic cell conducts perfectly by itself, so each one's conductivity, as a mean over directions, was summed with an added scattering rate η of 0.1 to 0.5 eV (a Lorentzian's half width), and fitted to 1/(ρ + aη) + cη. The result is the cells' mean ρ, and the extrapolation is our own. The atoms are at rest, so it leaves out phonons, as well as grain boundaries, surfaces, spin–orbit coupling and localisation beyond the cell.", "structures found by": "Three supercells of different shapes each had 52 Sc and 156 Al sites. In each, 6 C atoms were put at random, but at least 2.45 Å apart, on images of one place. That place is the lowest that the learned potential PET-MAD found for a lone one, by relaxing it from 5 holes and points between neighbours. Each cell was shaken and relaxed on PET-MAD, and PBEsol then relaxed its atoms and its cell. The disorder is frozen in, and wasn't annealed. We didn't calculate whether the crystal would hold so much, or would hold it in this form, so a real film may instead have other defects, clusters or a second phase.", "our tests": "We compared about 680 of our results with about 3 defects for each 100 sites, in PBEsol, with the dilute limit by another method and program, which they needn't match exactly. In hosts with ample carriers, about 530 defects with no spin gave a median of 0.99 times that limit, with four fifths between 0.78 and 1.22 times, and all between 0.3 and 2.5. Another 70 weak scatterers, whose limit is under 5 µΩ·cm, gave 0.8 to 2.3 times, and 34 that were run with spin 0.2 to 1.9. In semimetals and other hosts with few carriers, 46 gave 0.1 to 3.3 times. That leaves out the cases that we call unresolved and ten whose guests lay in another place, and no larger amount was compared. The functionals share these errors, so their spread is no bound on them.", "lab check": "This method narrowly passed its lab check on crystals. r²SCAN (or PBEsol, for three with moments) was off by a factor of 1.32 on average, where our limit for passing is 1.35, against the measured residual resistivities of 21 crystals with 2 to 26% of vacancies or solutes. It gave 0.6 to 1.3 times the measured value, but 3.5 times for one nitride whose perfect crystal is unstable. It put in the right order all ten pairs that differ only in amount, and whose measured values differ by over 20%. None had interstitials or exchanged atoms, and none was of NiAl, TiN, Ru, Mo, Rh or Ir.", "results": {"r²SCAN": {"the residual resistivity, in µΩ·cm": 30.8, "the same from each cell alone, µΩ·cm": [38.4, 29.1, 25.0], "the same from η of 0.2 to 0.6 eV, µΩ·cm": 35.0, "the same for the perfect crystal, which should give zero, µΩ·cm": 0.2, "states at the Fermi level, per eV and atom": 0.3, "the perfect crystal's states there": 0.29}, "PBEsol": {"the residual resistivity, in µΩ·cm": 30.7, "the same from each cell alone, µΩ·cm": [37.7, 29.6, 24.9], "the same from η of 0.2 to 0.6 eV, µΩ·cm": 35.0, "the same for the perfect crystal, which should give zero, µΩ·cm": 0.3, "states at the Fermi level, per eV and atom": 0.33, "the perfect crystal's states there": 0.31}, "LDA": {"the residual resistivity, in µΩ·cm": 30.6, "the same from each cell alone, µΩ·cm": [37.6, 29.6, 24.5], "the same from η of 0.2 to 0.6 eV, µΩ·cm": 34.9, "the same for the perfect crystal, which should give zero, µΩ·cm": 0.3, "states at the Fermi level, per eV and atom": 0.34, "the perfect crystal's states there": 0.31}}, "the methods' range, as % of their mean": 1, "the resistivity over the number of defects for each 100 of all the sites, µΩ·cm": {"r²SCAN": 11, "PBEsol": 11, "LDA": 11}, "each element's rough share of the states at the Fermi level within the atoms' spheres, in r²SCAN, %": {"Sc": 66, "Al": 32, "C": 2}, "the relaxed cells, in PBEsol": {"density, g/cm³": 3.09, "the perfect crystal's density, g/cm³": 3.08, "swelling over the perfect crystal with as many sites, % by volume (unsure by 0.5 points or more)": 1.1, "a guest's mean number of host atoms within 1.25 times its distance from the second nearest": {"Al": 4.0, "Sc": 2.0}, "the largest principal strain of any cell against the perfect crystal, at equal volumes, % (unsure by up to 2 points)": 0.5, "rms move of the atoms from their sites, Å": 0.05, "shortest and typical distance from an atom of the first element to the nearest of the second, Å": {"C–C": [2.99, 5.51], "C–Sc": [2.14, 2.17], "C–Al": [2.01, 2.02], "Sc–Sc": [3.84, 4.05], "Sc–Al": [2.79, 2.86], "Al–Al": [2.8, 2.86]}}, "the first cell": {"vectors, Å": [[0.003, 8.166, -12.33], [0.007, 12.256, 8.225], [16.319, 0.009, 0.002]], "atoms, Å": [["C", 4.09, 12.25, 1.97], ["C", 4.09, 12.26, 6.26], ["C", 12.25, 18.39, -4.1], ["C", 10.22, 8.17, -4.11], ["C", 8.16, 4.11, 2.07], ["C", 0.02, 8.15, -2.05], ["Al", 16.32, 10.23, -10.26], ["Al", 2.01, 8.17, -10.22], ["Al", 2.03, 2.08, 0.06], ["Al", 0.01, 6.12, -2.06], ["Al", 2.05, 4.09, -2.04], ["Al", 2.05, 6.08, -4.16], ["Al", 16.32, 6.13, 2.11], ["Al", 2.07, 4.11, 2.08], ["Al", 2.07, 6.11, 0.05], ["Al", 0.02, 10.23, -6.21], ["Al", 2.06, 8.16, -6.21], ["Al", 2.05, 10.22, -8.22], ["Al", 0.02, 10.19, -2.06], ["Al", 2.04, 8.15, -2.06], ["Al", 2.06, 10.22, -4.17], ["Al", 0.03, 10.22, 2.1], ["Al", 2.05, 8.2, 2.1], ["Al", 2.04, 10.21, -0.01], ["Al", 16.32, 10.22, 6.18], ["Al", 2.02, 16.37, -6.14], ["Al", 2.01, 10.19, 4.14], ["Al", 16.33, 14.3, -6.16], ["Al", 2.05, 12.27, -6.17], ["Al", 2.05, 6.15, 4.13], ["Al", 16.32, 14.27, -2.06], ["Al", 2.03, 12.23, -2.11], ["Al", 2.04, 14.31, -4.12], ["Al", 0.02, 14.3, 2.05], ["Al", 2.05, 12.25, 2.02], ["Al", 2.03, 14.3, -0.06], ["Al", 0.02, 2.09, -2.04], ["Al", 2.05, 12.26, 6.23], ["Al", 2.02, 14.33, 4.12], ["Al", 16.3, 18.38, -2.04], ["Al", 2.04, 16.33, -2.06], ["Al", 2.0, 18.37, -4.05], ["Al", 0.01, 6.09, -6.22], ["Al", 2.03, 16.3, 2.04], ["Al", 2.04, 6.1, -8.23], ["Al", 4.11, 10.23, -10.21], ["Al", 6.15, 8.2, -10.21], ["Al", 6.13, 2.05, 0.03], ["Al", 4.05, 6.08, -2.06], ["Al", 6.11, 4.06, -2.09], ["Al", 6.07, 6.09, -4.13], ["Al", 4.11, 6.18, 2.08], ["Al", 6.13, 4.11, 2.08], ["Al", 6.09, 6.15, -0.03], ["Al", 4.07, 10.22, -6.17], ["Al", 6.08, 8.15, -6.18], ["Al", 6.1, 10.21, -8.17], ["Al", 4.04, 10.19, -2.12], ["Al", 6.06, 8.16, -2.06], ["Al", 6.07, 10.22, -4.12], ["Al", 4.09, 10.21, 2.01], ["Al", 6.12, 8.17, 2.05], ["Al", 6.13, 10.18, -0.05], ["Al", 4.09, 10.23, 6.22], ["Al", 6.16, 16.38, -6.14], ["Al", 6.16, 10.18, 4.12], ["Al", 4.08, 14.34, -6.15], ["Al", 6.1, 12.27, -6.12], ["Al", 6.11, 14.34, -8.17], ["Al", 4.09, 14.33, -2.11], ["Al", 6.15, 12.25, -2.11], ["Al", 6.13, 14.31, -4.11], ["Al", 4.09, 14.28, 2.0], ["Al", 6.12, 12.25, 2.0], ["Al", 6.15, 14.31, -0.05], ["Al", 4.08, 2.04, -2.0], ["Al", 6.13, 12.26, 6.22], ["Al", 6.16, 14.33, 4.1], ["Al", 4.09, 18.35, -1.99], ["Al", 6.14, 16.34, -2.05], ["Al", 6.18, 18.38, -4.05], ["Al", 4.07, 6.09, -6.18], ["Al", 6.14, 16.31, 2.04], ["Al", 6.12, 6.12, -8.22], ["Al", 8.16, 10.23, -10.25], ["Al", 10.2, 8.23, -10.23], ["Al", 10.19, 2.08, -0.04], ["Al", 8.12, 6.13, -2.08], ["Al", 10.22, 4.13, -2.09], ["Al", 10.21, 6.14, -4.13], ["Al", 8.16, 6.14, 2.06], ["Al", 10.19, 4.11, 2.07], ["Al", 10.23, 6.15, -0.06], ["Al", 8.12, 10.21, -6.14], ["Al", 10.21, 8.16, -6.15], ["Al", 10.22, 10.22, -8.15], ["Al", 8.14, 10.22, -2.05], ["Al", 10.23, 8.18, -2.07], ["Al", 10.22, 10.2, -4.1], ["Al", 8.15, 10.17, 2.04], ["Al", 10.22, 8.16, 2.04], ["Al", 10.2, 10.22, -0.01], ["Al", 8.17, 10.21, 6.16], ["Al", 10.19, 16.32, -6.17], ["Al", 10.18, 10.22, 4.13], ["Al", 8.17, 14.32, -6.11], ["Al", 10.23, 12.23, -6.13], ["Al", 10.22, 14.32, -8.18], ["Al", 8.17, 14.28, -2.05], ["Al", 10.2, 12.22, -2.03], ["Al", 10.19, 14.24, -4.09], ["Al", 8.15, 14.31, 2.04], ["Al", 10.19, 12.26, 2.07], ["Al", 10.2, 14.29, 0.01], ["Al", 8.13, 2.05, -2.09], ["Al", 10.17, 12.3, 6.15], ["Al", 10.2, 14.33, 4.09], ["Al", 8.2, 18.41, -2.02], ["Al", 10.2, 16.31, -2.03], ["Al", 10.22, 18.4, -4.1], ["Al", 8.13, 6.11, -6.19], ["Al", 10.21, 16.36, 2.03], ["Al", 10.2, 6.12, -8.22], ["Al", 12.22, 10.25, -10.25], ["Al", 14.3, 8.21, -10.26], ["Al", 14.31, 2.11, 0.01], ["Al", 12.3, 6.11, -2.05], ["Al", 14.28, 4.12, -2.06], ["Al", 14.31, 6.09, -4.16], ["Al", 12.22, 6.16, 2.06], ["Al", 14.26, 4.11, 2.07], ["Al", 14.26, 6.12, 0.05], ["Al", 12.28, 10.23, -6.18], ["Al", 14.3, 8.17, -6.24], ["Al", 14.28, 10.23, -8.23], ["Al", 12.3, 10.24, -2.03], ["Al", 14.32, 8.17, -2.04], ["Al", 14.31, 10.25, -4.14], ["Al", 12.24, 10.22, 2.09], ["Al", 14.26, 8.18, 2.11], ["Al", 14.28, 10.24, 0.05], ["Al", 12.24, 10.22, 6.19], ["Al", 14.29, 16.31, -6.17], ["Al", 14.3, 10.23, 4.15], ["Al", 12.25, 14.26, -6.17], ["Al", 14.29, 12.26, -6.17], ["Al", 14.27, 14.3, -8.21], ["Al", 12.24, 14.24, -2.02], ["Al", 14.28, 12.23, -2.05], ["Al", 14.3, 14.25, -4.11], ["Al", 12.25, 14.3, 2.06], ["Al", 14.31, 12.27, 2.08], ["Al", 14.29, 14.28, 0.01], ["Al", 12.24, 2.1, -2.09], ["Al", 14.32, 12.31, 6.16], ["Al", 14.3, 14.32, 4.11], ["Al", 12.25, 18.38, -2.06], ["Al", 14.3, 16.3, -2.04], ["Al", 14.28, 18.39, -4.11], ["Al", 12.27, 6.11, -6.22], ["Al", 14.29, 16.33, 2.04], ["Al", 14.29, 6.12, -8.26], ["Sc", 16.31, 8.19, -12.32], ["Sc", 0.01, 4.09, -4.12], ["Sc", 0.01, 4.12, 0.02], ["Sc", 0.01, 8.17, -8.22], ["Sc", 16.32, 8.17, -4.23], ["Sc", 16.32, 8.17, 0.12], ["Sc", 16.32, 8.18, 4.12], ["Sc", 0.01, 12.26, -8.22], ["Sc", 0.02, 12.23, -4.13], ["Sc", 0.02, 12.23, 0.0], ["Sc", 0.05, 12.27, 4.13], ["Sc", 16.29, 16.33, -4.1], ["Sc", 16.32, 16.32, -0.02], ["Sc", 4.08, 8.16, -12.14], ["Sc", 4.07, 4.02, -4.13], ["Sc", 4.1, 4.08, 0.03], ["Sc", 4.07, 8.16, -8.23], ["Sc", 4.06, 8.14, -4.13], ["Sc", 4.05, 8.18, 0.0], ["Sc", 4.09, 8.23, 4.13], ["Sc", 4.1, 12.29, -8.2], ["Sc", 4.07, 12.28, -4.11], ["Sc", 4.09, 12.26, -0.19], ["Sc", 4.09, 12.26, 4.12], ["Sc", 4.09, 16.38, -4.1], ["Sc", 4.09, 16.3, 0.0], ["Sc", 8.17, 0.03, 0.02], ["Sc", 8.16, 4.11, -4.12], ["Sc", 8.16, 4.11, -0.11], ["Sc", 8.17, 8.19, -8.18], ["Sc", 8.04, 8.17, -4.11], ["Sc", 8.17, 8.14, -0.04], ["Sc", 8.17, 8.16, 4.11], ["Sc", 8.16, 12.27, -8.09], ["Sc", 8.17, 12.23, -4.12], ["Sc", 8.15, 12.25, 0.0], ["Sc", 8.13, 12.25, 4.1], ["Sc", 8.2, 16.35, -4.09], ["Sc", 8.18, 16.34, 0.0], ["Sc", 12.24, 0.14, 0.0], ["Sc", 12.25, 4.11, -4.14], ["Sc", 12.22, 4.09, 0.01], ["Sc", 12.24, 8.17, -8.23], ["Sc", 12.39, 8.17, -4.11], ["Sc", 12.27, 8.18, -0.01], ["Sc", 12.24, 8.19, 4.15], ["Sc", 12.22, 12.27, -8.22], ["Sc", 12.25, 12.24, -4.09], ["Sc", 12.24, 12.25, 0.03], ["Sc", 12.24, 12.27, 4.14], ["Sc", 12.24, 16.22, -4.1], ["Sc", 12.25, 16.33, -0.02]]}, "run_times": ["relaxations with the learned potential PET-MAD, and not DFT, 5 runs (57 to 214 atoms): 31 to 1,602 s each on 4 vCPUs (AMD EPYC).", "PBEsol relaxation, in VASP, 4 runs (208 to 214 atoms): 497 to 2,874 s each on 32 vCPUs (AMD EPYC).", "r²SCAN single point with optical matrix elements, in VASP, 6 runs (208 to 214 atoms): 1,599 to 4,011 s each on 32 vCPUs (AMD EPYC).", "PBEsol single point with optical matrix elements, in VASP, 6 runs (208 to 214 atoms): 833 to 1,844 s each on 32 vCPUs (AMD EPYC).", "LDA single point with optical matrix elements, in VASP, 6 runs (208 to 214 atoms): 1,334 to 2,184 s each on 32 vCPUs (AMD EPYC)."]}